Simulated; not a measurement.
{"formula": "PaCu4Al2", "space_group": "I4/mmm", "property": "plasma frequency and Fermi velocity", "method": {"name": "r²SCAN", "program": "The DFT code and BoltzTraP2 26.3.1", "known_error": "In our tests on 28 metals, its plasma frequencies missed the measured ones by 13% in the median and were mostly too high, most of all in the magnets Fe and FeSn, at 1.7 and 2.6 times the measured."}, "notes": ["BoltzTraP2 interpolated the bands from 480 irreducible k-points. The sums over the Fermi surface are at 300 K, without spin–orbit coupling. The plasma frequency is Drude's, unscreened. All electrons are taken to have one mean free path λ, which isn't calculated. Correlations that make electrons heavier are left out.", "In reality an actinide's 5f bands are much changed by spin–orbit coupling and by correlation, which are left out, so these figures are only a rough guide wherever those bands reach the Fermi level.", "The remaining notes are on the crystal's structure and ground state.", "Few compounds of Pa have been made, so a missing competing phase is likelier than usual.", "DFT can miss strong correlation in the 5f bands of protactinium, so the real states at the Fermi level may be quite different."], "structure": {"cell": {"a": 6.371, "c": 5.075}, "sites": [["Pa", "2a", 0, 0, 0], ["Cu", "8h", 0.3073, 0.3073, 0], ["Al", "4d", 0, 0.5, 0.25]], "relaxed_in": "r²SCAN", "starting_structure": "a calculated one from the Alexandria database"}, "values": {"plasma_frequency_eV": 3.07, "rms_fermi_velocity_1e5_m_per_s": 3.34, "resistivity_times_mean_free_path_1e-16_ohm_m2": 19.1, "lowest_plasma_frequency_eV": 2.28, "highest_plasma_frequency_eV": 3.4, "resistivity_times_mean_free_path_along_best_axis_1e-16_ohm_m2": 16.2, "resistivity_times_mean_free_path_along_worst_axis_1e-16_ohm_m2": 29.3}, "ground_state": {"method": "r²SCAN", "program": "dft", "energy_above_hull_meV_per_atom": 22, "magnetic_order": "none"}, "notes_on_the_results": {"notes": ["The plasma frequency is 3.40 eV in the ab plane and 2.28 along c, with a root mean square of 3.07. On their own k-mesh, these sums have 0.48 states per eV and atom at the Fermi level.", "The resistivity times λ is 16.2 × 10⁻¹⁶ Ω m² in the ab plane and 29.3 along c, with a harmonic mean of 19.1.", "The remaining notes are on the crystal's structure and ground state.", "Spin–orbit coupling takes the ground state's density of states at the Fermi level from 0.51 to 0.63 per eV per atom."]}, "run_times": {"this_property": ["r²SCAN single point with band energies, 2 runs (7 atoms, 8×8×8 k-mesh): 19 s (bands at 75 k-points) and 23 s (bands at 196 k-points) on 4 vCPUs (Intel Xeon).", "r²SCAN single point with band energies, 3 runs (7 atoms, 8×8×8 k-mesh): from 9 s (bands at 480 k-points) to 15 s (bands at 320 k-points) on 16 vCPUs (Intel Xeon), summing to 34 s.", "BoltzTraP2, band interpolation and Boltzmann transport, 3 runs (7 atoms, 5 bands): from 7 s (75 irreducible k-points) to 10 s (480 irreducible k-points) on 4 vCPUs (AMD EPYC), summing to 24 s.", "Together these used 13 vCPU-minutes."]}}